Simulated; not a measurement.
{"formula": "Na2CaZn2Se4", "space_group": "C2/m", "property": "spin–orbit splittings at the band edges", "method": {"name": "r²SCAN with spin–orbit coupling", "program": "dft", "known_error": "In our tests on 11 semiconductors with no atom heavier than tellurium, r²SCAN's split-off energies were typically 5% under the measured ones (in Carrier and Wei, arXiv:cond-mat/0403409), while its gaps are usually too narrow, and its spin splittings have had only one test against measurement (Sakano et al., arXiv:1205.3005)."}, "notes": ["The bands, and so the gap, were made self-consistent with spin–orbit coupling, with no atom moved.", "The crystal has an inversion, which with time reversal keeps every level twofold, so no band's spins are split.", "The remaining notes are on the crystal's structure and ground state.", "The gap in r²SCAN+rVV10 is typically 20 to 30% too narrow, by our tests."], "values": {"r²SCAN_gap_without_the_coupling_eV": 2.17, "r²SCAN_gap_with_the_coupling_eV": 2.16, "valence_top_at": "Γ", "conduction_bottom_at": "Γ", "valence_spin_splitting_meV": 0, "valence_spin_splitting_coefficient_α_eV_Å": 0, "conduction_spin_splitting_meV": 0, "conduction_spin_splitting_coefficient_α_eV_Å": 0}, "structure": {"cell": {"a": 15.559, "b": 3.993, "c": 7.929, "beta": 118.37}, "sites": [["Na", "4i", 0.1145, 0, 0.5633], ["Ca", "2a", 0, 0, 0], ["Zn", "4i", 0.3288, 0, 0.0273], ["Se", "4i", 0.2223, 0, 0.1916], ["Se", "4i", 0.497, 0, 0.2613]], "relaxed_in": "r²SCAN+rVV10", "starting_structure": "a calculated one from the Alexandria database"}, "ground_state": {"method": "r²SCAN+rVV10", "program": "dft", "energy_above_hull_meV_per_atom": 57, "magnetic_order": "none"}, "notes_on_the_results": {"notes": ["Without the coupling, neither edge is a threefold level that lies clear of the other bands, so no split-off energy is given."]}, "run_times": {"this_property": ["r²SCAN single point, 2 runs (9 atoms): 15 s (48 k-points) and 25 s (200 k-points) on 4 vCPUs (Intel Xeon).", "r²SCAN single point with band energies, 2 runs (9 atoms, 48 k-points): 16 s (bands at 18 k-points) and 34 s (bands at 87 k-points) on 4 vCPUs (Intel Xeon).", "r²SCAN+SOC single point with band energies (9 atoms, 48 k-points, with a search for the band edges over many further k-points): 19 s on 16 vCPUs (Intel Xeon).", "Together these used 11 vCPU-minutes."]}}